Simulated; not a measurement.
{"formula": "CeAc2CuS5", "space_group": "Cmc2_1", "property": "magnetic ground state among collinear orders", "method": {"name": "r²SCAN", "program": "dft", "known_error": "On compounds of Ce, Yb and the actinides in our tests, it told rightly whether a magnet has a net moment or is an antiferromagnet in 29 of 41, and gave moments to 30 of 43 that have no magnetic order."}, "notes": ["The moments are spins alone, and a site's is that within a sphere whose radius is about 0.4 of its atom's shortest bond.", "The values with spin–orbit coupling rest on a further run, with no atom moved and the spins started along c. All the others leave it out. A small change in Ce's spin doesn't show that the coupling matters little.", "The polarisation is averaged over about 0.1 eV.", "r²SCAN leaves the 4f electron of trivalent Ce at the Fermi level, which can make an insulator a metal. A partly filled 4f shell has several states in r²SCAN, and a calculation can end in one that is up to 0.1 eV per atom above the lowest.", "r²SCAN can give a metal moments that are too large, or that the real one lacks, and can choose the wrong order.", "The moment on Ce is the spin alone, without the orbital moment, which opposes the spin and is usually larger."], "caution": "Some of these results are doubtful; see the notes after them.", "values": {"magnetic_order": "ferromagnetic", "kind_of_order_is_decided_in_this_method": false, "net_moment_μB_per_formula_unit": 0.97, "magnetisation_T": 0.052, "site_moments_μB": {"Ce": 0.96}, "with_spin_orbit": {"sizes_of_spin_moments_μB": {"Ce": 0.95}, "net_spin_moment_μB_per_formula_unit": 0.96}, "without_it_on_the_same_k_points": {"sizes_of_spin_moments_μB": {"Ce": 0.96}, "net_spin_moment_μB_per_formula_unit": 0.97}, "list_of_orders": [{"order": "spins opposed in half of the Ce–Ce pairs at 4.12 Å, half at 7.04 Å and half at 8.69 Å", "energy_meV_per_magnetic_atom": -116}, {"order": "spins opposed in none of the Ce–Ce pairs at 4.12 Å, none at 7.04 Å and all at 8.69 Å", "energy_meV_per_magnetic_atom": -1.1}, {"order": "spins opposed in all of the Ce–Ce pairs at 4.12 Å, half at 7.04 Å and half at 8.69 Å", "energy_meV_per_magnetic_atom": -0.9}, {"order": "spins opposed in all of the Ce–Ce pairs at 4.12 Å, half at 7.04 Å and all at 8.69 Å", "energy_meV_per_magnetic_atom": -0.9}, {"order": "parallel spins", "energy_meV_per_magnetic_atom": 0}]}, "structure": {"cell": {"a": 4.117, "b": 17.024, "c": 12.516}, "sites": [["Ce", "4a", 0, 0.1769, 0], ["Cu", "4a", 0, 0.452, 0.394], ["Ac", "4a", 0, 0.1131, 0.6664], ["Ac", "4a", 0, 0.1225, 0.3184], ["S", "4a", 0, 0.0153, 0.9764], ["S", "4a", 0, 0.2981, 0.6585], ["S", "4a", 0, 0.3174, 0.3398], ["S", "4a", 0, 0.3434, 0.9929], ["S", "4a", 0, 0.4914, 0.7269]], "relaxed_in": "r²SCAN", "starting_structure": "a calculated one from the Alexandria database"}, "ground_state": {"method": "r²SCAN", "program": "dft", "energy_above_hull_meV_per_atom": 10}, "notes_on_the_results": {"notes": ["By their coarse meshes of k-points, the list's energies can be several meV off.", "The magnetic order is undecided, since the lowest states are too close to rank with confidence. One of them has opposed spins and no net moment, and the values are for another.", "No state is clearly lower than this one, of those found from ten collinear starts. The list's distances and energies, per Ce, are from rougher runs with fewer k-points, on the structure relaxed from parallel spins. With the full k-points, and relaxed only where that promised a gain, the best other state (spins opposed in none of the pairs at 4.12 Å, none at 7.04 Å and all at 8.69 Å) lies 0.1 meV per Ce lower. That is so slight that parallel spins are shown by convention. The list leaves out further states, from −0.8 up.", "The rougher runs and the final ones disagree by far more than their k-points explain, so they probably reached different fillings of the orbitals. So the differences from parallel spins in the list aren't couplings of the spins, and the order is in doubt.", "It isn't a half-metal: the minority spin has a gap of 0.26 eV, but the Fermi level lies 0.23 eV above it.", "The ground state's bands, in r²SCAN, touch or overlap only slightly, and that functional can close a real gap."]}}